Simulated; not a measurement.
{"material": "amorphous Si₇₈La₂₂ oxynitride with 35% N", "nominal_atomic_percent": {"La": 8.43, "N": 21.58, "O": 40.08, "Si": 29.9}, "how_its_cells_were_made": "The learned potential PET-MAD-S 1.6 cooled 6 melts of about 100 atoms (starting temperature 3700 to 4400 K) at 81 to 97 K/ps, with its pressure corrected to DFT's, to 45% of their starting temperature, and then to 300 K in a few ps. VASP, in r²SCAN+rVV10 without spin, then relaxed each glass's atoms and volume at 0 K. Springs kept the hot anions from pairing. So fast a quench leaves more disorder than a real glass has, and the composition may really crystallise or unmix.", "cell": "Number 3 of 6. One cell's values scatter about the glass's.", "atoms_in_the_cell": {"La": 8, "N": 22, "O": 39, "Si": 30}, "structure": {"method": "A learned potential's quench, last relaxed in r²SCAN+rVV10 by our DFT code.", "cubic_cell_side_angstrom": 11.055, "positions_angstrom": {"La": [[0.64, 8.81, 8.31], [7.37, 1.24, 0.37], [7.72, 4.34, 4.73], [0.17, 1.73, 6.87], [7.55, 8.71, 3.1], [6.16, 8.54, 10.63], [3.41, 0.39, 1.7], [2.06, 4.66, 1.73]], "N": [[10.93, 0.61, 2.89], [6.75, 0.41, 5.36], [6.24, 2.61, 3.56], [10.34, 10.88, 0.24], [10.03, 4.45, 5.54], [4.55, 7.31, 7.01], [9.55, 0.92, 5.3], [4.02, 4.09, 4.7], [7.99, 10.04, 9.75], [6.19, 2.27, 9.01], [1.65, 10.22, 10.05], [7.41, 6.99, 6.8], [6.26, 7.4, 1.58], [6.7, 4.88, 0.24], [3.99, 0.38, 8.78], [9.81, 6.59, 7.24], [1.44, 4.28, 10.45], [8.05, 6.67, 9.57], [5.93, 6.2, 4.69], [7.54, 4.59, 8.39], [4.82, 4.99, 2.51], [4.25, 10.25, 6.33]], "O": [[9.14, 9.1, 7.24], [0.51, 4.64, 3.21], [10.6, 10.74, 8.65], [3.73, 2.03, 6.57], [9.43, 5.64, 0.57], [8.66, 3.04, 0.75], [8.11, 0.77, 3.0], [5.06, 1.27, 0.09], [3.44, 2.78, 9.6], [7.95, 2.65, 6.65], [7.66, 5.12, 2.43], [6.62, 9.79, 7.55], [2.03, 1.93, 0.64], [9.01, 7.94, 4.75], [3.66, 4.66, 7.34], [9.86, 8.28, 10.67], [2.23, 8.4, 6.14], [1.08, 6.21, 5.85], [2.48, 6.33, 8.8], [5.23, 5.98, 9.24], [1.35, 6.96, 1.47], [5.82, 3.66, 6.56], [0.56, 4.64, 7.84], [10.36, 8.91, 2.15], [0.9, 2.67, 5.01], [4.19, 9.69, 10.87], [9.6, 2.91, 3.54], [3.2, 6.68, 4.25], [1.02, 8.04, 3.89], [11.03, 6.44, 9.63], [3.18, 8.93, 8.48], [5.67, 10.97, 2.82], [8.41, 0.55, 7.64], [6.11, 8.76, 5.27], [1.87, 0.15, 7.04], [0.79, 1.76, 9.48], [7.96, 9.73, 1.08], [1.5, 9.73, 1.85], [3.6, 2.5, 2.57]], "Si": [[4.22, 3.56, 6.28], [6.75, 5.38, 9.71], [0.37, 0.21, 9.96], [4.47, 5.65, 4.11], [3.97, 6.05, 8.12], [8.27, 4.55, 0.98], [6.58, 0.96, 3.66], [4.74, 3.33, 3.29], [8.28, 6.09, 7.95], [3.26, 10.14, 9.64], [9.11, 9.72, 10.95], [3.42, 0.52, 7.16], [3.63, 8.76, 6.91], [6.18, 5.74, 1.71], [8.89, 7.76, 6.3], [11.01, 10.47, 1.83], [9.6, 6.71, 10.42], [4.71, 1.73, 9.6], [1.94, 2.69, 10.29], [1.16, 5.33, 9.23], [10.89, 5.42, 6.56], [6.82, 3.15, 7.77], [8.16, 1.08, 6.14], [8.14, 10.11, 8.12], [5.96, 7.24, 5.97], [1.88, 7.27, 4.97], [0.84, 8.22, 2.27], [10.9, 3.67, 4.3], [9.64, 1.24, 3.64], [5.94, 10.18, 6.11]]}}, "density": {"method": "The volume that VASP's r²SCAN+rVV10 gave after the learned potential's quench.", "known_error": "It was 4% from the measured density (root mean square) in 45 oxide glasses and dense films.", "g_per_cm3": 3.55}, "thermal_conductivity": {"method": "Calculated by the harmonic theory of Allen and Feldman, in r²SCAN+rVV10 without spin, by our plane-wave PAW DFT code. That relaxed the cell's atoms again at its volume, to 0.003 eV/Å, and found its force constants by perturbation theory, at 500 eV and Γ. They were interpolated to 4×4×4 wavevectors, with the long-ranged forces of the Born charges. A mode's diffusivity sums its couplings to the others by the heat flux, and we gave that sum's delta function a Gaussian's standard deviation of 1.5 meV, which is four spacings of the lower half of the modes. The modes have Bose–Einstein statistics, and the structure is frozen at every temperature. Anharmonicity, the long free paths of sound waves, any electrons' heat and a film's interfaces are left out.", "known_error": "It usually reads low, and it failed its check on films. For about 55 bulk oxide glasses at room temperature, it gave a median 0.8 of the measured value, and 0.65 to 1.1 for eight in ten. About a quarter of those were measured as diffusivities, which we multiplied by our own heat capacities. For 19 oxide and nitride films the median was 0.8 too, but that range was 0.5 to 1.6, and it predicted the changes between one laboratory's films no better than assuming none. In–Zn and In–Ga–Zn oxides read 0.45 to 0.75, and no oxide of Hf or Zr could be checked. Other temperatures are nearly unchecked, and the cold values can be much lower still, as Si₃N₄'s was at 100 K.", "at_300_k_w_per_m_k": 0.754, "along_x_y_and_z_at_300_k_w_per_m_k": [0.732, 0.82, 0.708], "by_temperature_w_per_m_k": {"100 K": 0.338, "150 K": 0.489, "200 K": 0.603, "250 K": 0.689, "300 K": 0.754, "400 K": 0.842, "500 K": 0.896, "600 K": 0.931}}, "dielectric_response": {"method": "Perturbation theory in r²SCAN+rVV10 by our DFT code, on a shifted 2×2×2 mesh, with the ions' part from the harmonic modes at Γ. One soft mode can dominate that part in a cell.", "known_error": "These weren't themselves checked against measurements. In 356 oxide cells both constants were a median 2% above those of a method in VASP, whose static constant erred by about 25% against measured oxides. That one was 1.6 to 1.8 times too high for five of nine films with much La or Zr, and only 0.4 to 0.6 of the four highest measured constants, those of Nb₂O₅, SrTa₂O₆, LaLuO₃ and a bismuth borate.", "electronic_dielectric_constant": 3.24, "static_dielectric_constant": 10.5, "mean_born_charges_e": {"La": 3.95, "N": -2.28, "O": -1.98, "Si": 3.19}}, "run_times": ["r²SCAN+rVV10 relaxation, perturbation theory with a field and Allen–Feldman sums in our DFT code (99 atoms): 403 s on 16 vCPUs (AMD EPYC)."]}